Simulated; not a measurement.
{"material": "amorphous SiO₂/largely crystalline HfO₂ with an oxide layer of 50% In and 50% Li, at 3.6×10¹⁴ cations/cm²", "family": "thinner and thicker dipole layers between amorphous silica and largely crystalline hafnia", "design": {"dopant": "Li", "codopant": "In", "share": 50, "cations": 4}, "added_cations_1e14_per_cm2": {"In": 1.81, "Li": 1.81}, "method": "Learned potentials made this structure. NEP89 quenched the two films, and PET-MAD relaxed them, and then, with every mass set to 25 u, melted the middle of the stack at 5000 K, held it at 3200 K for 4.5 ps, cooled it to 1400 K in 9 ps and then to 100 K, and relaxed it. r²SCAN at 500 eV (PAW, Γ point, dipole correction) then relaxed it for up to 12 steps, towards 0.12 eV/Å. Atoms tagged 0 stayed where the potentials put them, and those tagged 2 moved as one body. The undoped stacks' and crystalline oxides' values were calculated beforehand in the DFT code, with the same PAW files. A threshold shift is the vacuum step of a blank, which is the same stack with a layer of HfO₂, less this stack's. The blank's layer has as many cations as this one. What HSE06 adds to the blank is taken from a blank with eight. No cell was tested for whether bonds still join the silica to the hafnia.", "check_against_measurements": "At this dose the method failed its check. With La, Al and Y, mean shifts from the blank were 0.165 V off, where predicting no shift gives 0.166, though the three came out in the measured order. From the stack with no layer, which wasn't the check's zero, they were 0.05 V off. The measured values were interpolated or scaled from other doses, and the other elements and quantities are unchecked at this one. No measured shift was compared for In. No measured shift was compared for Li.", "limits": "There is no silicon channel, gate metal or fixed charge, and the layer was put at the interface by hand. The potentials have no explicit long-range electrostatics. PET-MAD's energies favour large dipoles more than r²SCAN's do, so it probably exaggerates differences between layers. The slab's free faces can set its gap. The melt's height is fixed by an assumed volume for each oxide, which the added thickness mostly repeats.", "note": "This is one small glass. Its step scatters from glass to glass by 0.6 to 1.2 V, depending on the layer, so only the mean of many is a prediction. A state's shares are as the DFT code divides it among the atoms, and another division would give other shares.", "zero_of_the_shifts": "The blank only adds HfO₂ to HfO₂, which should shift nothing, yet its vacuum step lies 0.21 ± 0.05 V from that of the stack with no layer, for an unknown cause. So the zero of these shifts is unsure by about that much, and those from the blank were mostly more negative than the measured ones.", "threshold_shift_of_all_cells_V": {"mean": -0.477, "standard_error": 0.083, "cells": 128, "mean_from_the_stack_with_no_layer": -0.264}, "r2SCAN": {"vacuum_step_hafnia_less_silica_eV": -0.72, "slab_gap_eV": 3.469, "highest_filled_state_shares": {"O": 0.95, "Si": 0.01, "Hf": 0.04, "Li": 0.0, "In": 0.0}, "lowest_empty_state_shares": {"O": 0.53, "Si": 0.04, "Hf": 0.04, "Li": 0.02, "In": 0.38}, "threshold_shift_V": -1.148, "largest_force_left_eV_per_angstrom": 0.117, "dopants": {"In": {"effective_coordination_number": 3.9, "oxygen_bond_angstrom": 2.086, "share_of_its_oxygens_on_Si": 0.5, "share_of_its_oxygens_on_Hf": 0.5}, "Li": {"effective_coordination_number": 2.97, "oxygen_bond_angstrom": 2.052, "share_of_its_oxygens_on_Si": 0.5, "share_of_its_oxygens_on_Hf": 0.5}}, "Si_O_Si_bridges": 44, "oxygens_on_one_Si": 8, "O_O_bonds": 0}, "structure_from_the_learned_potentials": {"cell_angstrom": [10.5, 10.5, 27.0], "elements": "O O O O Si O O Si Si Si O O Si O O O O Si Si O O O O O Si Si O Si O O O O O Si Si Si O Si Si Si Si O O O O O O Si O O O O O O O O O O Si Si Si O O Si O O Si O O O Si O O O Hf O O Hf O O O Hf O O Hf O Hf Hf O O O O Hf Hf Hf O O O Hf Hf O O O O O O O Hf Hf Hf Hf O O Hf Hf O O O O Hf O O Hf Hf O Hf O Hf O O O Hf O O O O O O Hf O O O O O Li Li O O In O O In", "tags": "01001011111001110110111010011010100000000111001001101010000100000110111021211212122221222112111221122222221111111222111112112112121212122222121111111111", "positions_angstrom": [[6.782, 2.084, 7.273], [9.918, 6.929, 10.067], [2.41, 1.189, 8.071], [6.141, 0.869, 5.034], [0.64, 9.662, 13.296], [6.708, 7.78, 6.302], [5.509, 7.541, 11.592], [0.084, 0.95, 11.162], [10.444, 5.369, 9.623], [6.723, 8.591, 11.72], [1.538, 0.26, 14.115], [4.824, 8.987, 5.155], [7.979, 6.825, 6.72], [2.318, 5.653, 14.537], [4.512, 6.161, 9.728], [1.276, 5.224, 10.513], [10.348, 5.186, 7.955], [2.461, 0.456, 9.523], [8.388, 7.347, 9.61], [9.706, 1.882, 7.676], [1.453, 1.378, 10.39], [7.488, 8.036, 13.018], [7.411, 6.073, 9.82], [5.014, 4.557, 7.471], [5.252, 0.689, 10.937], [10.426, 5.354, 6.34], [1.465, 5.712, 5.888], [7.854, 4.834, 10.781], [2.034, 9.391, 9.186], [2.702, 5.34, 8.166], [9.311, 4.36, 10.256], [10.083, 3.88, 5.784], [0.498, 9.939, 11.668], [9.359, 0.531, 8.51], [7.016, 2.098, 5.661], [4.957, 0.007, 5.762], [5.346, 5.989, 5.212], [6.513, 0.741, 8.13], [1.21, 9.049, 7.794], [5.143, 7.518, 5.822], [9.977, 2.309, 6.13], [7.751, 8.577, 10.447], [9.167, 6.408, 14.185], [6.774, 3.657, 10.604], [9.336, 6.486, 5.845], [7.905, 10.429, 8.149], [3.812, 0.228, 10.377], [2.366, 6.455, 7.039], [0.948, 1.643, 5.795], [6.017, 10.057, 11.819], [6.118, 1.068, 9.639], [7.331, 5.355, 6.909], [7.881, 8.07, 15.854], [8.602, 1.874, 5.321], [4.219, 3.585, 9.75], [1.222, 7.476, 7.584], [6.362, 3.542, 5.26], [3.753, 7.246, 6.685], [2.174, 0.802, 6.475], [4.528, 6.319, 11.338], [5.979, 4.816, 6.19], [10.334, 9.829, 8.069], [5.356, 10.391, 7.359], [4.13, 4.898, 8.787], [1.809, 9.721, 6.446], [3.169, 6.744, 12.125], [5.228, 3.506, 11.044], [3.577, 0.885, 5.654], [9.4, 0.852, 10.074], [4.823, 4.811, 11.953], [7.713, 6.471, 13.526], [8.545, 7.534, 8.04], [7.671, 5.535, 20.14], [5.347, 3.753, 16.638], [2.419, 6.654, 20.436], [0.384, 4.577, 17.187], [9.483, 1.782, 18.257], [9.421, 1.403, 20.438], [7.825, 5.63, 16.876], [7.669, 8.062, 19.948], [3.978, 1.146, 16.213], [4.169, 4.071, 21.536], [4.161, 2.814, 19.953], [5.92, 8.027, 21.899], [2.419, 1.406, 20.438], [3.586, 9.07, 15.484], [5.921, 6.653, 20.431], [4.168, 9.32, 21.534], [2.422, 5.22, 21.966], [5.842, 9.192, 17.437], [4.09, 6.575, 16.304], [0.666, 8.061, 19.95], [7.588, 7.804, 17.797], [2.255, 0.122, 16.198], [4.223, 2.46, 17.667], [5.922, 5.219, 21.96], [0.667, 2.812, 19.955], [2.499, 9.317, 17.81], [4.192, 8.164, 17.685], [5.92, 1.403, 20.436], [9.42, 2.776, 21.908], [2.417, 8.028, 21.906], [5.919, 10.467, 21.963], [2.42, 10.469, 21.964], [4.169, 0.288, 20.144], [7.669, 2.811, 19.952], [6.454, 5.964, 14.431], [9.554, 5.49, 15.892], [5.912, 5.537, 16.303], [7.743, 0.912, 17.799], [2.212, 5.55, 16.6], [2.336, 6.801, 18.257], [10.109, 1.814, 12.401], [0.669, 9.316, 21.535], [7.67, 9.316, 21.533], [9.42, 10.466, 21.965], [5.062, 2.073, 11.777], [0.347, 9.595, 16.45], [5.834, 6.714, 18.217], [8.959, 9.648, 15.646], [9.472, 7.091, 18.317], [7.67, 0.286, 20.146], [0.796, 2.746, 17.825], [0.446, 2.37, 14.128], [9.419, 8.024, 21.902], [0.704, 8.14, 17.832], [0.65, 6.893, 16.231], [7.671, 4.069, 21.533], [5.906, 1.483, 18.342], [9.419, 5.218, 21.962], [7.771, 0.731, 15.863], [0.67, 4.068, 21.539], [2.722, 3.847, 17.468], [5.919, 2.779, 21.904], [2.362, 1.471, 18.295], [0.67, 0.285, 20.145], [0.672, 5.533, 20.146], [2.418, 2.778, 21.91], [9.422, 6.652, 20.433], [4.161, 8.063, 19.95], [9.636, 9.805, 13.83], [4.169, 5.537, 20.145], [8.595, 9.627, 17.837], [7.809, 5.435, 12.262], [1.058, 8.107, 11.1], [5.282, 10.283, 15.849], [0.983, 1.808, 16.06], [9.795, 3.789, 14.867], [1.906, 5.058, 12.496], [1.89, 3.246, 13.274], [1.277, 8.193, 13.244], [2.979, 7.591, 14.215]]}, "structure_after_r2SCAN": {"cell_angstrom": [10.5, 10.5, 27.0], "elements": "O O O O Si O O Si Si Si O O Si O O O O Si Si O O O O O Si Si O Si O O O O O Si Si Si O Si Si Si Si O O O O O O Si O O O O O O O O O O Si Si Si O O Si O O Si O O O Si O O O Hf O O Hf O O O Hf O O Hf O Hf Hf O O O O Hf Hf Hf O O O Hf Hf O O O O O O O Hf Hf Hf Hf O O Hf Hf O O O O Hf O O Hf Hf O Hf O Hf O O O Hf O O O O O O Hf O O O O O Li Li O O In O O In", "tags": "01001011111001110110111010011010100000000111001001101010000100000110111021211212122221222112111221122222221111111222111112112112121212122222121111111111", "positions_angstrom": [[6.782, 2.084, 7.273], [9.905, 6.886, 10.072], [2.41, 1.189, 8.071], [6.141, 0.869, 5.034], [0.62, 9.578, 13.282], [6.708, 7.78, 6.302], [5.47, 7.552, 11.561], [0.09, 0.875, 11.161], [10.431, 5.329, 9.626], [6.707, 8.567, 11.72], [1.546, 0.157, 14.088], [4.824, 8.987, 5.155], [7.979, 6.825, 6.72], [2.302, 5.509, 14.511], [4.515, 6.157, 9.719], [1.262, 5.163, 10.51], [10.348, 5.186, 7.955], [2.477, 0.431, 9.518], [8.383, 7.321, 9.611], [9.706, 1.882, 7.676], [1.454, 1.319, 10.394], [7.444, 7.992, 13.024], [7.402, 6.049, 9.787], [5.014, 4.557, 7.471], [5.259, 0.68, 10.936], [10.426, 5.354, 6.34], [1.465, 5.712, 5.888], [7.832, 4.81, 10.754], [2.06, 9.374, 9.162], [2.702, 5.34, 8.166], [9.286, 4.324, 10.235], [10.083, 3.88, 5.784], [0.488, 9.855, 11.65], [9.359, 0.531, 8.51], [7.016, 2.098, 5.661], [4.957, 0.007, 5.762], [5.346, 5.989, 5.212], [6.513, 0.741, 8.13], [1.21, 9.049, 7.794], [5.143, 7.518, 5.822], [9.977, 2.309, 6.13], [7.747, 8.544, 10.457], [9.131, 6.341, 14.168], [6.75, 3.638, 10.57], [9.336, 6.486, 5.845], [7.905, 10.429, 8.149], [3.829, 0.204, 10.363], [2.366, 6.455, 7.039], [0.948, 1.643, 5.795], [6.033, 10.051, 11.812], [6.116, 1.07, 9.634], [7.331, 5.355, 6.909], [7.889, 7.976, 15.827], [8.602, 1.874, 5.321], [4.197, 3.578, 9.74], [1.222, 7.476, 7.584], [6.362, 3.542, 5.26], [3.753, 7.246, 6.685], [2.174, 0.802, 6.475], [4.508, 6.313, 11.332], [5.979, 4.816, 6.19], [10.334, 9.829, 8.069], [5.356, 10.391, 7.359], [4.13, 4.898, 8.787], [1.809, 9.721, 6.446], [3.132, 6.691, 12.102], [5.212, 3.493, 11.03], [3.577, 0.885, 5.654], [9.4, 0.824, 10.076], [4.819, 4.801, 11.932], [7.674, 6.422, 13.519], [8.545, 7.534, 8.04], [7.668, 5.39, 20.11], [5.325, 3.647, 16.621], [2.417, 6.509, 20.406], [0.376, 4.459, 17.172], [9.502, 1.636, 18.236], [9.419, 1.258, 20.408], [7.83, 5.496, 16.796], [7.666, 7.916, 19.918], [3.971, 1.026, 16.179], [4.167, 3.926, 21.506], [4.158, 2.669, 19.923], [5.917, 7.882, 21.869], [2.416, 1.26, 20.408], [3.555, 8.942, 15.486], [5.919, 6.508, 20.401], [4.166, 9.175, 21.504], [2.42, 5.075, 21.936], [5.821, 9.048, 17.429], [4.072, 6.439, 16.279], [0.664, 7.916, 19.92], [7.594, 7.681, 17.761], [2.249, 0.002, 16.204], [4.224, 2.327, 17.639], [5.92, 5.074, 21.93], [0.665, 2.666, 19.925], [2.489, 9.176, 17.809], [4.181, 8.021, 17.671], [5.918, 1.258, 20.406], [9.418, 2.631, 21.878], [2.414, 7.882, 21.876], [5.917, 10.322, 21.933], [2.418, 10.324, 21.934], [4.166, 0.143, 20.114], [7.666, 2.666, 19.922], [6.403, 5.91, 14.396], [9.584, 5.408, 15.85], [5.904, 5.42, 16.275], [7.745, 0.804, 17.801], [2.214, 5.397, 16.588], [2.336, 6.65, 18.234], [10.121, 1.734, 12.404], [0.667, 9.171, 21.505], [7.668, 9.17, 21.503], [9.418, 10.321, 21.934], [5.051, 2.064, 11.766], [0.341, 9.464, 16.427], [5.838, 6.567, 18.17], [8.951, 9.567, 15.633], [9.475, 6.95, 18.268], [7.668, 0.141, 20.116], [0.799, 2.624, 17.804], [0.533, 2.274, 14.089], [9.416, 7.879, 21.872], [0.708, 8.011, 17.804], [0.689, 6.78, 16.189], [7.669, 3.924, 21.503], [5.892, 1.35, 18.317], [9.416, 5.073, 21.932], [7.762, 0.644, 15.872], [0.668, 3.923, 21.509], [2.701, 3.699, 17.468], [5.916, 2.634, 21.874], [2.358, 1.322, 18.258], [0.668, 0.14, 20.115], [0.669, 5.388, 20.116], [2.416, 2.633, 21.88], [9.419, 6.507, 20.403], [4.159, 7.918, 19.92], [9.618, 9.735, 13.814], [4.166, 5.392, 20.115], [8.586, 9.511, 17.81], [7.774, 5.411, 12.232], [1.023, 7.976, 11.172], [5.264, 10.148, 15.844], [0.977, 1.694, 16.037], [9.94, 3.759, 14.769], [1.948, 4.935, 12.473], [1.995, 3.094, 13.202], [1.224, 8.094, 13.245], [2.907, 7.472, 14.238]]}, "run_times": ["melt and quench of 2 cells with the learned potential PET-MAD, 64 runs (152 atoms): 3,425 to 6,943 s each on 4 vCPUs (AMD EPYC, Intel Xeon).", "r²SCAN relaxation, 128 runs (152 atoms): 103 to 882 s each on 16 vCPUs (AMD EPYC, Intel Xeon).", "HSE06 single point, 4 runs (152 atoms): 341 to 690 s each on 16 vCPUs (AMD EPYC, Intel Xeon)."]}